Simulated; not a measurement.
{"formula": "CaPbVCl6", "space_group": "P-31c", "property": "altermagnetism and spin splitting", "method": {"name": "r²SCAN+U+rVV10 (U = 1 eV on V)", "program": "dft", "known_error": "Its classing of a given order agreed with a second analysis for all 137 antiferromagnets in our tests, so it is as sure as the calculated order and structure."}, "notes": ["These values belong to the calculated collinear order, which may well not be the real one, and another order would have others.", "The values leave out spin–orbit coupling.", "The remaining notes are on the crystal's structure and ground state.", "In our tests on five chlorides and bromides, the gap in r²SCAN with a U was up to 1.5 eV too narrow.", "With spin–orbit coupling a gap in r²SCAN+U+rVV10 is usually too narrow, so it needn't be nearer the real one than the gap without.", "r²SCAN+U+rVV10 can choose the wrong magnetic order, or give one to a crystal that really has none."], "caution": "The crystal's structure or ground state is in some doubt; see the notes after the results.", "structure": {"cell": {"a": 6.719, "c": 12.225}, "sites": [["Ca", "2c", "1/3", "2/3", 0.25], ["Pb", "2b", 0, 0, 0], ["V", "2d", "2/3", "1/3", 0.25], ["Cl", "12i", 0.0243, 0.3701, 0.631]], "relaxed_in": "r²SCAN+U+rVV10 (U = 1 eV on V)", "starting_structure": "a calculated one from the Alexandria database"}, "values": {"is_altermagnet": false, "largest_spin_moment_within_a_sphere_μB": 2.49}, "ground_state": {"method": "r²SCAN+U+rVV10", "program": "dft", "energy_above_hull_meV_per_atom": 39, "magnetic_order": "antiferromagnetic", "kind_of_order_is_decided_in_this_method": false}, "notes_on_the_results": {"notes": ["In the calculated order, spins are parallel out to 6.72 Å, and opposed in all of the V–V pairs at 7.24 Å and in all at 9.88 Å. The real crystal's pattern can be another.", "It isn't an altermagnet, since an inversion takes one spin's atoms to the other's, which makes the two spins' bands the same at every k-point. None of the orders that were searched is one.", "The remaining notes are on the crystal's structure and ground state.", "The magnetic order is undecided, since the lowest states are too close to rank with confidence.", "The gap depends on the order: in r²SCAN+U+rVV10 and on the same k-points, another state, with a net moment of 3.0 μB per formula unit, has a gap that is 0.21 eV narrower."]}}